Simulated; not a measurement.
{"formula": "CsCdBr3", "space_group": "P6_3/mmc", "property": "point defect", "of": {"defect": "interstitial Cs"}, "method": {"name": "HSE06 supercell at one k-point, with the atoms held where r²SCAN+rVV10 left them after a search in PBEsol, and corrected for its size", "program": "VASP 6.6.1, with our DFT code for the band gap and the permittivities, and pydefect 0.10.1 for the correction"}, "notes": ["Charges from +1 to −1 were calculated, in a supercell of 50 atoms whose images lie 10.1 Å apart. There, at one mean-value k-point, away from Γ, VASP relaxed seven defect structures with PBEsol, and then, with r²SCAN+rVV10, the best at each charge that the defect held. A relaxation stops, often at its first step in the second functional, once it is predicted to gain under 4 meV more in the first or 8 meV in the second, and that gain is counted. One that runs out of steps may have up to 50 meV left. The size correction (after Kumagai and Oba) uses a static permittivity of 6.8 to 10.9 by axis.", "Only its likeliest places were calculated, so a lower one may have been missed. Only the nearest neighbours are listed, so longer bonds may be left out.", "The remaining notes are on the crystal's structure and ground state.", "The gap of a halide in r²SCAN+rVV10 is typically 25 to 35% too narrow, by our tests."], "caution": "Some of these results are doubtful; see the notes after them.", "structure": {"cell": {"a": 7.637, "c": 6.656}, "sites": [["Cs", "2c", "1/3", "2/3", 0.25], ["Cd", "2a", 0, 0, 0], ["Br", "6h", 0.8321, 0.6642, 0.25]], "relaxed_in": "r²SCAN+rVV10", "starting_structure": "a measured one from the Crystallography Open Database"}, "values": {"host_band_gap_eV": 4.12, "stable_charges": null, "transition_levels": null}, "ground_state": {"method": "r²SCAN+rVV10", "program": "our DFT code", "energy_above_hull_meV_per_atom": 0, "magnetic_order": "none"}, "notes_on_the_results": {"notes": ["VASP then ran HSE06 on three of the defect's structures and on the perfect cell, with the atoms held. Those are the states that were stable in r²SCAN or might become so, and the hybrid hasn't tested any other charge. The valence-band top is the perfect cell's highest level, moved by r²SCAN's step from its k-point to the true top, and the gap of 4.1 eV is HSE06's by our DFT code.", "The study in r²SCAN has these doubts. A charge more negative than 0 would be unusual for this defect, and isn't counted. By this method an electron also traps itself in the perfect crystal, by 0.41 eV, so no more than the rest of its depth binds it to the defect. Whether a charge more negative than 0 is stable isn't known, since that turns on an energy that this method can't give. The hybrid ran only on its structures, so a level beside a charge of −1 isn't settled here either.", "As the Fermi level rises through the gap, the defect's charge seems to go from +1 to −1. (+1/−1) isn't settled: at a charge of 0, the study in r²SCAN, with self-interaction taken out, traps its electron, and the hybrid binds it less than that study does, and by under 0.6 eV if at all, on a structure from that study. Whatever that state's energy, the charges +1 and −1 cross 3.46 eV above the valence-band top and 0.66 eV below the conduction-band bottom, so the donor level is at least that deep. The charge of −1 may not be stable at all, since the state at a charge of 0 may lie lower.", "Counting from the valence-band top, the study from r²SCAN+rVV10's energies, in the same gap, has (+1/0) at 2.92 eV; (0/−1) unsettled at 3.87 eV. That study's energy at a charge of 0 isn't plain r²SCAN's, whose self-interaction tends to spread a carrier. The trapped electron's energy is taken from its orbital, as calculated in the same structure without that carrier. Not all of that study's levels are settled.", "At a charge of +1, it has 4 Br at 3.21 to 3.32 Å and 2 Cs at 3.53 to 3.62 Å, and 2 Cs atoms have moved 0.8 to 0.9 Å away from it. At a charge of −1, it has 6 Br at 3.25 to 3.77 Å, 1 Cd at 3.46 Å and 2 Cs at 3.49 to 3.81 Å, and one Br atom has moved 1.6 Å away from it.", "With self-interaction taken out, the study in r²SCAN traps an electron 1.20 eV from the conduction-band bottom, at a charge of 0. Methods can differ by half an eV or more on such a carrier, even on one structure.", "At a charge of −1 at least one starting structure didn't settle, or rearranged the whole cell, and is left out. At a charge of −1 the defect has more electrons than its kind usually holds. The extra electrons may be trapped on the host's atoms beside it, and no run shows whether they would be lower if trapped far away.", "These further numbers aren't settled. A state at a charge of 0 isn't counted, since a carrier is bound less than in r²SCAN with its self-interaction taken out. If it is counted, then by HSE06's own states, at +1, 0 and −1, the metastable (+1/0) lies 0.59 eV below the conduction-band bottom.", "HSE06 often makes so wide a gap too narrow, by a few tenths of an eV or, in the widest, by over 2 eV, so levels may lie further from one edge or both than is given, and one just inside the true gap may be missed.", "The remaining notes are on the crystal's structure and ground state.", "The crystal's relaxation began in space group P6_3mc with 10 atoms in the primitive cell, and ended within 0.03 Å of the higher symmetry of space group P6_3/mmc."], "on_the_method": {"known_error": "This sort of defect wasn't checked systematically, but donors' levels deeper than 0.1 eV were 0.3 eV from measured ones on average, and anion vacancies' 0.5 eV."}}, "run_times": {"this_property": ["Our DFT code, r²SCAN single point, 2 runs (10 atoms): 8 s (36 k-points) and 14 s (150 k-points) on 4 vCPUs (AMD EPYC).", "Our DFT code, r²SCAN single point with band energies, 2 runs (10 atoms, 36 k-points): 10 s (bands at 8 k-points) and 17 s (bands at 40 k-points) on 4 vCPUs (AMD EPYC).", "Our DFT code, HSE06 single point with band energies (10 atoms, 3×3×3 k-mesh, bands at 1 k-point): 64 s on 16 vCPUs (Intel Xeon).", "Our DFT code, r²SCAN single point with band energies (10 atoms, 80 k-points, bands at 4 k-points): 14 s on 4 vCPUs (Intel Xeon 6975P-C).", "Our DFT code, r²SCAN DFPT Γ-point phonons, permittivity and Born charges with their ground state (10 atoms, 36 k-points, further k-points of its own for the field's response): 2.8 min on 4 vCPUs (Intel Xeon Platinum 8175M).", "pydefect, finite-size charge corrections, 14 runs: 2 to 6 s each on 4 vCPUs (AMD EPYC), summing to 41 s.", "Its runs, timed or not, include those on the perfect crystal, and the semilocal search for the defect's structures."]}}